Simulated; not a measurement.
{"formula": "LaTiTeO6", "space_group": "P312", "property": "altermagnetism and spin splitting", "method": {"name": "r²SCAN", "program": "dft", "known_error": "Its classing of a given order agreed with a second analysis for all 137 antiferromagnets in our tests, so it is as sure as the calculated order and structure."}, "notes": ["These values belong to the calculated collinear order, which may well not be the real one, and another order would have others.", "In the calculated order, spins are opposed in all of the Ti–Ti pairs at 5.16 Å and in none at 5.29 Å. The real crystal's pattern can be another.", "The values leave out spin–orbit coupling.", "The remaining notes are on the crystal's structure and ground state.", "Without a U, r²SCAN can turn an insulating oxide or halide with moments into a metal.", "r²SCAN can give a metal moments that are too large, or that the real one lacks, and can choose the wrong order."], "structure": {"cell": {"a": 5.293, "c": 5.161}, "sites": [["La", "1a", 0, 0, 0], ["Ti", "1d", "1/3", "2/3", 0.5], ["Te", "1f", "2/3", "1/3", 0.5], ["O", "6l", 0.0039, 0.3735, 0.2879]], "relaxed_in": "r²SCAN", "starting_structure": "a calculated one from the Alexandria database"}, "values": {"is_altermagnet": false, "largest_spin_moment_within_a_sphere_μB": 0.2}, "ground_state": {"method": "r²SCAN", "program": "dft", "energy_above_hull_meV_per_atom": 112, "magnetic_order": "antiferromagnetic"}, "notes_on_the_results": {"notes": ["It isn't an altermagnet, since a translation takes one spin's atoms to the other's, which makes the two spins' bands the same at every k-point. None of the orders that were searched is one."]}}